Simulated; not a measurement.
{"formula": "Ba3CaSe4", "space_group": "Cmmm", "property": "refractive index and optical absorption", "method": {"name": "r²SCAN+rVV10 by independent particles, moved to HSE06's gap, without excitons, local fields, phonons or spin–orbit coupling", "program": "dft", "known_error": "In our tests on 54 crystals with direct gaps over 1.2 eV, it missed the refractive index measured below the gap by 3% on average, while Abbe numbers were about a quarter too high, and absorption near the edge was often only half the measured."}, "notes": ["The onsets share the error of HSE06's gap. In our tests on 150 semiconductors to which it gave 1 to 4 eV, HSE06 missed the measured gap by 0.3 eV on average, and was up to about 1 eV too narrow in ionic ones.", "The remaining notes are on the crystal's structure and ground state.", "The gap in r²SCAN+rVV10 is typically 20 to 30% too narrow, by our tests."], "caution": "Some of these results are doubtful; see the notes after them.", "structure": {"cell": {"a": 9.125, "b": 12.893, "c": 4.561}, "sites": [["Ba", "2a", 0, 0, 0], ["Ba", "4f", 0.25, 0.25, 0.5], ["Ca", "2b", 0.5, 0, 0], ["Se", "4h", 0.2667, 0, 0.5], ["Se", "4i", 0, 0.2593, 0]], "relaxed_in": "r²SCAN+rVV10", "starting_structure": "a calculated one from the Alexandria database"}, "values": {"refractive_index_at_long_wavelengths": 2.21, "electronic_permittivity": 4.91, "refractive_index_at_589_nm": 2.35, "refractive_index_at_589_nm_by_polarisation": {"along a": 2.35, "along b": 2.35, "along c": 2.34}, "birefringence_at_long_wavelengths": 0.003, "birefringence_at_589_nm": 0.006, "abbe_number": 11, "onset_of_direct_absorption_at_1_per_μm_eV": 2.97, "onset_above_band_gap_eV": 0.24, "onset_of_direct_absorption_at_10_per_μm_eV": 3.39, "direct_absorption_at_589_nm_per_μm": 0, "efficiency_of_an_ideal_solar_cell_0.5_μm_thick_by_direct_absorption_percent": 5.0}, "ground_state": {"method": "r²SCAN+rVV10", "program": "dft", "energy_above_hull_meV_per_atom": 47, "magnetic_order": "none"}, "notes_on_the_results": {"notes": ["Every transition is moved up by 0.50 eV, which makes the least direct gap 2.76 eV, as in HSE06. The band gap in HSE06 is 2.73 eV, and without phonons nothing is absorbed between the two.", "The transition across r²SCAN+rVV10's least direct gap, at Γ, is weak: its Kane energy 2|p|²/m is 0.20 eV, as a mean over polarisations (0.15 along a, 0.00 along b and 0.45 along c). That is summed over the 3 transitions within about 0.03 eV of the lowest. The first transition at that point whose mean Kane energy is 1 eV or more lies 0.38 eV higher.", "Some polarisation reaches 1 per μm at 2.92 eV, and at 3.00 eV all of them do, a spread of 0.08 eV. By axis, it is first reached at 2.92 eV along a, 3.00 eV along b and 2.95 eV along c.", "Up to 10 eV, the mean ε₂, smoothed by 0.1 eV, has a peak of 7.8 at 6.5 eV.", "Sunlight (AM1.5G) offers 3.7 mA/cm² above the band gap of 2.73 eV, of which a film 500 nm thick on a mirror, with no reflection at its front, absorbs 2.3. With only the radiative loss of a perfect absorber with that gap, a film's efficiency would be 5.0%.", "Spin–orbit coupling, which is left out, narrows the least direct gap by 0.15 eV, and may move the onsets by as much. The Abbe number would be lower, with the edge so near to blue light."]}, "run_times": {"this_property": ["HSE06 single point with band energies (8 atoms, 45 k-points, bands at 5 k-points): 22 s on 16 vCPUs (AMD EPYC).", "r²SCAN+rVV10 single point with independent-particle optics, 2 runs (8 atoms, 54 k-points): 16 s (1 k-point for the optics, 37 empty bands) and 3.2 min (67 empty bands, k·p interpolation between the k-points) on 4 vCPUs (AMD EPYC).", "Together these used 20 vCPU-minutes."]}}